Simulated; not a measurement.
{"formula": "C5H9DyN2O8", "space_group": "C222_1", "property": "large polarons", "method": {"name": "r²SCAN+rVV10, by Fröhlich's model and Feynman's solution of it, from the band masses, the Born charges and the vibrations at Γ, with the response to a field in r²SCAN", "program": "our DFT code", "known_error": "In our tests on six simple semiconductors and halides, the electrons' coupling lay within 20% of the value that follows from measurements in five (listed by Devreese, arXiv:cond-mat/0004497) and was half of it in CuCl (whose measured phonon we took from memory), and holes, edges of d or f bands and compounds of Pb, Bi or Po weren't tested; none of those tests used our PAW files with 4f in the core."}, "notes": ["With 4f held in the core, the band edges are those of the other electrons, and the real crystal may have a 4f level between them.", "Masses are in electron masses, at the polar phonons' energy from each band edge, and α is the Fröhlich coupling. The model leaves out short-range forces, which can trap a carrier whatever its α.", "Here k is in the reciprocal vectors of the cell that is given.", "The remaining notes are on the crystal's structure and ground state.", "Dy is calculated as trivalent, with its 4f electrons held in the core, so their moment and levels are left out. Its PAW file is pslibrary's, regenerated with an added f projector that was set by agreement with VASP.", "The gap in r²SCAN+rVV10 is usually too narrow, but the 4f levels that are left out, above all Pr's and Tb's, can really lie inside a wide gap, and make the real one narrower still."], "caution": "Some of these results are doubtful; see the notes after them.", "values": {"electron_frohlich_coupling": null, "electron_polaron_binding_meV": null, "electron_polaron_mass_m_e": null, "hole_frohlich_coupling": 10.3, "hole_polaron_binding_meV": null, "hole_polaron_mass_m_e": null, "mean_longitudinal_polar_phonon_meV": 45}, "structure": {"cell": {"a": 6.61, "b": 18.393, "c": 8.362}, "sites": [["N", "8c", 0.1403, 0.0603, 0.3335], ["H", "4a", 0.2559, 0, 0], ["H", "4b", 0, 0.1525, 0.25], ["H", "4b", 0, 0.813, 0.25], ["H", "8c", 0.1588, 0.0052, 0.3276], ["H", "8c", 0.1953, 0.2099, 0.0505], ["H", "8c", 0.2373, 0.0911, 0.3999], ["Dy", "4b", 0, 0.3568, 0.25], ["C", "4a", 0.4229, 0, 0], ["C", "4b", 0, 0.0933, 0.25], ["C", "4b", 0, 0.8728, 0.25], ["C", "8c", 0.2295, 0.2564, 0.9712], ["O", "8c", 0.0137, 0.4494, 0.0699], ["O", "8c", 0.1654, 0.0953, 0.7738], ["O", "8c", 0.1745, 0.3183, 0.0166], ["O", "8c", 0.1789, 0.256, 0.3426]], "relaxed_in": "r²SCAN+rVV10", "starting_structure": "a measured one from the Crystallography Open Database"}, "ground_state": {"method": "r²SCAN+rVV10", "program": "our DFT code", "energy_above_hull_meV_per_atom": 125, "magnetic_order_without_4f_moments": "none"}, "notes_on_the_results": {"notes": ["ε∞ is 2.49 and ε₀ is 5.95, and 1/ε∞ − 1/ε₀, as a mean over directions, is 0.234. The longitudinal polar modes that screen most lie between 22 and 206 meV. One mean stands for them only roughly.", "Electrons, at the zone-boundary point k = (0.5, 0.5, 0): the conductivity mass is 6.2, and α uses ⟨√m⟩² = 8.2, over 2 bands. Summed over the polar modes, α is 12.48, and with a mean phonon of 45 meV the length √(ħ/2mω) is 3.2 Å. The polaron is bound by 875 meV, and its mass is 5700. With the band's anisotropy, the coupling adds to the polaron's mass, to first order, as α = 18.67 would in a round band. The bands' mixing, which is left out, would make the polaron heavier. By direction and band, the masses run from about 1.7 to 290 or more, so one mass stands for them only roughly. The polaron's binding and mass are unsure, since so strongly coupled a carrier may well trap itself and hop, which a large polaron's model doesn't describe. None of these numbers for the electrons counts as a value, since in some directions their band turns back short of the energy at which its mass is fitted, so that the fitted masses jump from one direction to the next.", "Holes, at Γ: the conductivity mass is 5.1, and α uses ⟨√m⟩² = 5.2. Summed over the polar modes, α is 10.33, and with a mean phonon of 44 meV the length √(ħ/2mω) is 4.1 Å. The polaron is bound by 622 meV, and its mass is 1200. With the band's anisotropy, the coupling adds to the polaron's mass, to first order, as α = 14.53 would in a round band. By direction and band, the masses run from about 1.7 to 22 or more, so one mass stands for them only roughly. The polaron's binding and mass count as no value, since so strongly coupled a carrier may well trap itself and hop, which a large polaron's model doesn't describe. Many carriers would lie further from the edge than the band was followed, so the conductivity mass and the polaron's mass are rough.", "Each band within 0.12 eV of an edge is calculated out to 0.4 Å⁻¹ from it, and interpolated smoothly between the calculated directions. The conductivity mass is from the carriers' mean squared speed in those bands, by Boltzmann's weights. Their kT is set to two fifths of the phonons' energy, so that a parabolic band's current would be carried at that energy.", "For the coupling and the range of masses, a band is taken as a parabola in each direction, which understates α and the polaron's mass where it flattens further out. Where it doesn't reach the phonons' energy, the parabola is fitted where it comes nearest to that, and is rough. In the coupling, a split-off band counts by its Boltzmann factor at 300 K, or is left out if it's over 0.04 eV away and flat in some direction. A polaron's mass is the conductivity mass times the factor that Feynman's whole solution gives for the ellipsoid that best fits its band.", "The lowest vibration at Γ, at 34 cm⁻¹, is too near zero to tell whether the crystal would distort.", "The stiffness against its softest strain is too small, or too uncertain, to tell whether the structure is mechanically stable."]}, "run_times": {"this_property": ["Our DFT code, r²SCAN+rVV10 finite-difference Γ-point phonons with their ground state (50 atoms, 24 k-points): 51 min on 16 vCPUs (AMD EPYC).", "Our DFT code, r²SCAN DFPT permittivity and Born charges with their ground state (50 atoms, 24 k-points): 6.0 min on 16 vCPUs (Intel Xeon).", "Our DFT code, r²SCAN+rVV10 single point with band energies, 2 runs (50 atoms, 24 k-points): 47 s (bands at 56 k-points) and 53 s (bands at 91 k-points) on 16 vCPUs (Intel Xeon).", "Together these used 16 vCPU-hours."]}}